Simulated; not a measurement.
{"formula": "Y2ScP3", "space_group": "P-3m1", "property": "optical response and colour of a metal", "method": {"name": "r²SCAN", "program": "dft", "known_error": "In our tests on 21 metals, its reflectance near 633 nm missed the measured one by 4 percentage points in the median, but by 19 to 28 in copper, TiN and AuAl₂, and in an earlier test by 38 in VN."}, "notes": ["The spectrum is that of independent particles, without local fields or spin–orbit coupling. The free electrons' damping isn't calculated, but taken as 0.1 eV. The transitions between bands are smeared by 0.1 eV, and their lifetimes, which would smooth peaks and dips, are left out.", "A reflectance is a flat surface's at normal incidence, and the colour is that of its mirror reflection in daylight. They and ε are means over polarisations. The film is free-standing and has that mean ε, and the sunlight is AM1.5G. The sphere is far smaller than the wavelength, and a value for a range is a mean over photon energy.", "The lowest plasmon is taken as the first energy at which ε₁ rises through zero with an ε₂ under 2, or under 5 if that zero is sharp. The strongest peak of energy loss can lie far higher. Over 8 eV ε₁ often grazes zero, so the plasmon can be many eV wide, and another zero could have counted. Its energy hasn't been tested against measurement."], "values": {"unscreened_plasma_energy_of_free_electrons_eV": 2.08, "polarisation_of_plasmon_and_onset": "none, as they are those of the mean ε", "lowest_plasmon_eV": 16.72, "interband_onset_eV": null, "reflectance_percent": {"450 nm": 36, "550 nm": 37, "633 nm": 38, "650 nm": 38}, "permittivity_at_633_nm": {"ε1": 8.0, "ε2": 11}, "interband_ε2": {"0.5 eV": 0.96, "0.75 eV": 0.37, "1 eV": 6.4, "1.25 eV": 12, "1.5 eV": 14, "2 eV": 11, "3 eV": 9.8, "5 eV": 8.0}, "colour_CIELAB": {"L*": 67, "a*": 0, "b*": 1, "C*": 1}, "sunlight_absorbed_by_an_opaque_piece_percent": 62, "daylight_through_a_10_nm_film_percent": 38, "width_of_hyperbolic_range_eV": 0.0, "absorption_of_a_small_sphere_in_water_um2_per_um3": {"400 to 700 nm": 12, "700 to 1350 nm": 4.1}, "mean_interband_ε2_from_800_to_2500_nm": 6.8}, "structure": {"cell": {"a": 3.937, "c": 9.625}, "sites": [["Y", "2d", "1/3", "2/3", 0.3271], ["Sc", "1a", 0, 0, 0], ["P", "1b", 0, 0, 0.5], ["P", "2d", "1/3", "2/3", 0.8464]], "relaxed_in": "r²SCAN", "starting_structure": "a calculated one from the Open Quantum Materials Database"}, "ground_state": {"method": "r²SCAN", "program": "dft", "energy_above_hull_meV_per_atom": 19, "magnetic_order": "none"}, "notes_on_the_results": {"notes": ["The mean ε₁ first rises through zero at 0.53 eV, but with an ε₂ of 3.6 that is too damped to count as a plasmon. With such a loss a zero counts only if its width is under a fifth of its energy, and this one's width is 0.11 eV, which depends on the assumed damping. The lowest zero that is sharp, or has little loss, is the plasmon at 16.72 eV. By axis, the lowest plasmons are: 0.52 eV across c and none under 8 eV (a zero at 0.53 eV is too damped) along c.", "Up to 8 eV, the mean ε₂ of the transitions between bands has a local peak of 14 at 1.5 eV. It is already over 1 at 0.3 eV, the lowest energy that is looked at, so no onset is given. But it falls under 1 higher up. Counting only energies below 5 eV, it stays there longest from 0.50 eV, and that stretch ends at 0.82 eV. A clear window, in which it stays under 1 just above the plasmon, is looked for only where the plasmon lies under 5 eV.", "The absorption of a small sphere of it in water has no strong, clear peak between 0.5 and 5 eV, but rises to 47 μm² per μm³ by 5 eV. The sphere's plasmon needs ε₁ near −3.5 and a small ε₂."]}, "run_times": {"this_property": ["r²SCAN single point with independent-particle optics (6 atoms, 605 k-points, 78 bands, k·p interpolation between the k-points): 39 s on 4 vCPUs (AMD EPYC)."]}}